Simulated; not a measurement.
{"what": "The passage of one In atom through monolayer 1H-WSe₂ with a vacancy of one W and all its six Se neighbours.", "series": ["Metals through monolayer 1H-WSe₂ with a vacancy of one W and all its six Se neighbours (the metal changes)", "In through openings in monolayer 1H-WSe₂ (the opening changes)"], "method": "Plane-wave PAW DFT in our DFT code, with a smooth cutoff about 450 eV, Gaussian smearing of 0.01 eV, a dipole correction and a search for lower electronic states at each minimum and top. Structures, and every value that names no other method, are from r²SCAN+rVV10 on Γ alone, at its own lattice constant. The values of HSE06+rVV10, rev-vdW-DF2, RPBE are single points at those structures, and not their own minima or saddles. HSE06's rVV10 has our DFT code's own fitted damping. RPBE has no dispersion. Each value under energies includes the change that r²SCAN+rVV10 gave on a Γ-centred 3×3 k-mesh. The periodic cell is neutral, with one guest, and the sheet free-standing, with no substrate, metal film or field. Energies are static, with no zero-point or thermal terms, and with collinear spin and no spin–orbit coupling.", "search": "The learned potential PET-MAD-S 1.6 proposed the structures: it dropped the atom on up to ten spots of each face (or of one, where they're alike) and put it at 16 random places in the sheet, all within 3.9 Å of the defect's middle. The minima and tops given here were then relaxed in r²SCAN+rVV10, with every atom free and the cell fixed, the tops by a climbing elastic band. The atom was also dropped into the widest channel in r²SCAN+rVV10 itself. The path is the lowest over all those hops, which may be joined through copies by symmetry. Hops that looked far lower than the highest weren't climbed. No path was tried on which the atom stays behind in place of one of the sheet's, so a lower route may exist.", "lab_check": "The barriers are unchecked, as we found no measured one for a metal's passage through a known opening. Against related measurements, mostly on supported sheets or bulk crystals, r²SCAN+rVV10 missed two of our marks. Taking a top under the free atom's energy plus 0.3 eV as passable, it gave 4 of 5 reported outcomes (3 of them inferred with DFT's help), but not the only one that was blocked, Au at bilayer silica. For K on graphene it gave a binding 46% (0.46 eV) stronger, and a height just over 7% lower, than those on graphite, against marks of 25% and 7%. It met our marks on 6 bond lengths in graphene's holes (1.2% off on average; 4 are EXAFS fits of N-doped carbon powders) and on adatoms' sites and magnetism (5 of 6 right, but not Co's site).", "known_errors": "The search can miss a lower path or minimum. A second one, with other random starts and twice the effort, moved 5 of 58 random cases' barriers by over 0.1 eV: one down by 0.4 eV (53%), and four up by 8 to 14%. Another learned potential led DFT to a barrier over 0.1 eV lower in 2 of 27 (by 4 to 5%), and to such a deeper minimum in 1 of 28 (by 7% of its binding). Cells about twice as large moved 10 barriers by 0.05 eV on average (1.5% of their mean, but 45% of the smallest), and their binding energies by up to 7%, though the cases that depend most on the k-mesh weren't among them. In 4 cases VASP, on the same structures, differed by up to 0.02 eV in the barrier (at most 8%) and up to 0.13 eV in the binding energy (29% of that one).", "definitions": "A minimum counts if the guest has pulled none of the sheet's atoms from its place and lies within 4.7 Å of the defect's axis, or else only where no other was found. A landing is the lowest such one that an atom dropped from that side relaxed into, which can lie within the sheet, or at which the proposed paths stopped at over 2.2 Å from the middle on that side, if the way from there has the same top. A barrier is the path's top over that landing, so it leaves out the energy to get away again afterwards. The binding energy is the free atom's and the empty sheet's, less that of the deepest minimum that counts, which needn't lie on the path. A height is over the sheet's middle plane, as that lies about the atom. The solid metal is tetragonal In.", "empty_sheet": {"cell": "W26Se48", "unstrained_lattice_constant_A": 3.299, "faces_are_alike": true, "widest_straight_channel_radius_to_the_nuclei_A": 3.27, "cell_moment_muB": {"r²SCAN+rVV10": 0.0, "HSE06+rVV10": 0.0, "rev-vdW-DF2": 0.0, "RPBE": 0.0}, "highest_filled_and_lowest_empty_level_from_the_upper_vacuum_eV": {"r²SCAN+rVV10": [-5.24, -4.92], "HSE06+rVV10": [-5.53, -4.79]}, "about": "This is the lowest form that was found from starts near the plain cut. One whose atoms have hopped to other sites could be lower.", "largest_move_as_the_opening_relaxed_A": 0.46}, "free_atom_moment_muB": {"r²SCAN+rVV10": 1.0, "HSE06+rVV10": 1.0, "rev-vdW-DF2": 1.0, "RPBE": 1.0}, "outcome": "From above the atom relaxes as far as it does from below, so no barrier was found on the way in. What holds it back is the depth of its minimum. In r²SCAN+rVV10 the opening holds the atom 4.9 eV more tightly than the perfect sheet does, so getting away costs more than passing.", "energies": {"barrier_from_above_eV": {"r²SCAN+rVV10": 0.0}, "binding_energy_eV": {"r²SCAN+rVV10": 5.86, "HSE06+rVV10": 6.15, "rev-vdW-DF2": 5.43, "RPBE": 4.82}, "deepest_minimum_over_the_solid_metal_eV": {"r²SCAN+rVV10": -3.21}, "deepest_minimum_over_an_adatom_on_the_perfect_sheet_eV": {"r²SCAN+rVV10": -4.94, "HSE06+rVV10": -5.22, "rev-vdW-DF2": -4.5, "RPBE": -4.43}}, "agreement": {"binding_energy": "The 4 functionals span 1.33 eV (23% of r²SCAN+rVV10's value), and agree on the sign."}, "landing_from_above": {"height_A": -0.0, "nearest_neighbours_A": {"W": [3.07, 3.07, 3.09, 3.09, 3.09, 3.09]}, "guest_hirshfeld_moment_muB": 0.04, "guest_bader_charge_e": 0.12, "largest_move_of_a_sheet_atom_A": 0.27, "cell_moment_muB": {"r²SCAN+rVV10": 1.0, "HSE06+rVV10": 1.0, "rev-vdW-DF2": 3.0, "RPBE": 3.0}, "highest_filled_and_lowest_empty_level_from_the_upper_vacuum_eV": {"r²SCAN+rVV10": [-5.27, -5.09], "HSE06+rVV10": [-5.52, -4.96]}}, "structures": {"about": "Cartesian positions in Å, from r²SCAN+rVV10, of the guest and of 24 of the sheet's atoms about its way.", "cell": [[14.846, 8.572, 0.0], [-14.846, 8.572, 0.0], [0.0, 0.0, 17.0]], "empty": ["W 3.24 -0.38 0.00", "Se 4.90 -1.01 1.70", "Se 4.90 -1.01 -1.70", "Se -2.94 1.70 1.58", "Se -2.94 1.70 -1.58", "W -1.34 2.98 0.00", "Se -1.60 4.74 1.70", "Se -1.60 4.74 -1.70", "W 1.35 2.98 0.00", "Se 2.91 1.67 1.58", "Se 2.91 1.67 -1.58", "Se 1.60 4.74 1.71", "Se 1.60 4.74 -1.71", "W -1.91 -2.66 0.00", "Se 0.01 -3.35 1.58", "Se 0.01 -3.35 -1.58", "W 1.95 -2.62 0.00", "Se 3.32 -3.74 1.70", "Se 3.32 -3.74 -1.70", "Se -3.31 -3.75 1.71", "Se -3.31 -3.75 -1.71", "Se -4.90 -0.99 1.70", "Se -4.90 -0.99 -1.70", "W -3.25 -0.33 0.00"], "landing_from_above": ["In -0.01 -0.01 0.00", "W 3.08 -0.18 0.00", "Se 4.82 -0.93 1.65", "Se 4.82 -0.93 -1.65", "Se -3.07 1.77 1.64", "Se -3.07 1.78 -1.64", "W -1.40 2.75 0.00", "Se -1.60 4.63 1.65", "Se -1.60 4.64 -1.65", "W 1.38 2.76 0.00", "Se 3.05 1.76 1.64", "Se 3.04 1.76 -1.63", "Se 1.60 4.64 1.66", "Se 1.60 4.64 -1.65", "W -1.67 -2.59 -0.01", "Se 0.00 -3.54 1.63", "Se 0.00 -3.55 -1.64", "W 1.68 -2.59 0.00", "Se 3.21 -3.70 1.65", "Se 3.22 -3.71 -1.65", "Se -3.21 -3.70 1.65", "Se -3.21 -3.70 -1.66", "Se -4.81 -0.93 1.65", "Se -4.81 -0.93 -1.66", "W -3.08 -0.15 -0.01"]}, "run_times": ["relaxation with r²SCAN+rVV10 in our DFT code (3 atoms): 8 s on 8 vCPUs (AMD EPYC).", "starting structures, relaxed by the learned potential PET-MAD-S 1.6 (74 atoms): 56 s on 4 vCPUs (AMD EPYC).", "r²SCAN+rVV10 relaxations in our DFT code, with searches for lower electronic states, 21 runs (74 to 75 atoms): 590 to 5,743 s each on 16 vCPUs (AMD EPYC, AMD EPYC 9755, Intel Xeon).", "a search for resting places and paths, by the learned potential PET-MAD-S 1.6 (75 atoms): 210 s on 8 vCPUs (AMD EPYC).", "single points in our DFT code, with searches for lower electronic states, by r²SCAN+rVV10, rev-vdW-DF2, RPBE, 4 runs (1 to 75 atoms): 237 to 1,753 s each on 16 vCPUs (AMD EPYC).", "HSE06+rVV10 single point in our DFT code, started from r²SCAN+rVV10's, with searches for lower electronic states, 2 runs (75 atoms): 5,188 to 13,861 s each on 16 vCPUs (AMD EPYC, Intel Xeon).", "HSE06+rVV10 single point in our DFT code, started from r²SCAN+rVV10's, with searches for lower electronic states (1 atoms): 30 s on one H100.", "HSE06+rVV10 single point in our DFT code, started from r²SCAN+rVV10's, with searches for lower electronic states (74 atoms): 120 s on one H200.", "r²SCAN+rVV10 relaxation of the solid metal in our DFT code (1 atoms): 17 s on 8 vCPUs (AMD EPYC)."]}